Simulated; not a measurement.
{"formula": "Mg3HgSe4", "space_group": "P-43m", "property": "refractive index and optical absorption", "method": {"name": "r²SCAN+rVV10 by independent particles, moved to HSE06's gap, without excitons, local fields, phonons or spin–orbit coupling", "program": "dft", "known_error": "In our tests on 54 crystals with direct gaps over 1.2 eV, it missed the refractive index measured below the gap by 3% on average, while Abbe numbers were about a quarter too high, and absorption near the edge was often only half the measured."}, "notes": ["The onsets share the error of HSE06's gap. In our tests on 150 semiconductors to which it gave 1 to 4 eV, HSE06 missed the measured gap by 0.3 eV on average, and was up to about 1 eV too narrow in ionic ones.", "The remaining notes are on the crystal's structure and ground state.", "The gap in r²SCAN+rVV10 is typically 20 to 30% too narrow, by our tests.", "With spin–orbit coupling a gap in r²SCAN+rVV10 is usually too narrow, so it needn't be nearer the real one than the gap without."], "caution": "Some of these results are doubtful; see the notes after them.", "values": {"refractive_index_at_long_wavelengths": 2.3, "electronic_permittivity": 5.29, "refractive_index_at_589_nm": 2.51, "abbe_number": null, "onset_of_direct_absorption_at_1_per_μm_eV": 2.35, "onset_above_band_gap_eV": 0.02, "onset_of_direct_absorption_at_10_per_μm_eV": 3.04, "direct_absorption_at_589_nm_per_μm": 0, "efficiency_of_an_ideal_solar_cell_0.5_μm_thick_by_direct_absorption_percent": 15.1}, "structure": {"cell": {"a": 5.979}, "sites": [["Mg", "3c", 0, 0.5, 0.5], ["Hg", "1a", 0, 0, 0], ["Se", "4e", 0.2575, 0.2575, 0.2575]], "relaxed_in": "r²SCAN+rVV10", "starting_structure": "a calculated one, made by putting other elements into a structure from the Materials Project or the Crystallography Open Database and relaxing it with the learned potential PET-OMat"}, "ground_state": {"method": "r²SCAN+rVV10", "program": "dft", "energy_above_hull_meV_per_atom": 31, "magnetic_order": "none"}, "notes_on_the_results": {"notes": ["Every transition is moved up by 0.49 eV, which makes the least direct gap 2.33 eV, as in HSE06. That is also its band gap.", "The transition across r²SCAN+rVV10's least direct gap, at Γ, is allowed: its Kane energy 2|p|²/m is 9.13 eV, as a mean over polarisations. That is summed over the 3 transitions within about 0.03 eV of the lowest.", "Up to 9 eV, the mean ε₂, smoothed, has peaks of 5.5 at 4.0 eV, 9.8 at 6.6 eV and 9.1 at 8.2 eV.", "The index rises by 0.2136 from 656 to 486 nm, for an Abbe number of 7.1, which doesn't count, since the crystal absorbs at or near those wavelengths.", "Sunlight (AM1.5G) offers 8.5 mA/cm² above the band gap of 2.33 eV, of which a film 500 nm thick on a mirror, with no reflection at its front, absorbs 8.1. With only the radiative loss of a perfect absorber with that gap, a film's efficiency would be 15.1%.", "Spin–orbit coupling, which is left out, narrows the least direct gap by 0.13 eV, and may move the onsets by as much."]}, "run_times": {"this_property": ["HSE06 single point with band energies (8 atoms, 54 k-points, bands at 1 k-point): 20 s on 16 vCPUs (AMD EPYC).", "r²SCAN+rVV10 single point with independent-particle optics, 2 runs (8 atoms, 5×5×5 k-mesh): 19 s (1 k-point for the optics, 15 empty bands) and 2.1 min (39 empty bands) on 4 vCPUs (Intel Xeon).", "Together these used 15 vCPU-minutes."]}}